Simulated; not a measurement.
{"formula": "HfRu4Sn3", "space_group": "I4/mmm", "property": "optical response and colour of a metal", "method": {"name": "r²SCAN", "program": "dft", "known_error": "In our tests on 21 metals, its reflectance near 633 nm missed the measured one by 4 percentage points in the median, but by 19 to 28 in copper, TiN and AuAl₂, and in an earlier test by 38 in VN."}, "notes": ["The spectrum is that of independent particles, without local fields or spin–orbit coupling. The free electrons' damping isn't calculated, but taken as 0.1 eV. The transitions between bands are smeared by 0.1 eV, and their lifetimes, which would smooth peaks and dips, are left out.", "A reflectance is a flat surface's at normal incidence, and the colour is that of its mirror reflection in daylight. They and ε are means over polarisations. The film is free-standing and has that mean ε, and the sunlight is AM1.5G. The sphere is far smaller than the wavelength, and a value for a range is a mean over photon energy.", "The lowest plasmon is taken as the first energy at which ε₁ rises through zero with an ε₂ under 2, or under 5 if that zero is sharp. The strongest peak of energy loss can lie far higher. Over 8 eV ε₁ often grazes zero, so the plasmon can be many eV wide, and another zero could have counted. Its energy hasn't been tested against measurement."], "structure": {"cell": {"a": 4.528, "c": 12.805}, "sites": [["Hf", "2a", 0, 0, 0], ["Ru", "8g", 0, 0.5, 0.1265], ["Sn", "2b", 0, 0, 0.5], ["Sn", "4e", 0, 0, 0.2484]], "relaxed_in": "r²SCAN", "starting_structure": "a calculated one from the Alexandria database"}, "values": {"unscreened_plasma_energy_of_free_electrons_eV": 2.51, "least_unscreened_plasma_energy_over_polarisations_eV": 2.09, "polarisation_of_plasmon_and_onset": "across c", "lowest_plasmon_eV": 19.56, "interband_onset_eV": null, "reflectance_percent": {"450 nm": 46, "550 nm": 48, "633 nm": 48, "650 nm": 48}, "permittivity_at_633_nm": {"ε1": 13, "ε2": 19}, "interband_ε2": {"0.5 eV": 33, "0.75 eV": 26, "1 eV": 17, "1.25 eV": 14, "1.5 eV": 15, "2 eV": 18, "3 eV": 16, "5 eV": 15}, "colour_CIELAB": {"L*": 75, "a*": -1, "b*": 2, "C*": 2}, "sunlight_absorbed_by_an_opaque_piece_percent": 52, "daylight_through_a_10_nm_film_percent": 23, "width_of_hyperbolic_range_eV": 0.0, "absorption_of_a_small_sphere_in_water_um2_per_um3": {"400 to 700 nm": 9.6, "700 to 1350 nm": 4.3}, "mean_interband_ε2_from_800_to_2500_nm": 20}, "ground_state": {"method": "r²SCAN", "program": "dft", "energy_above_hull_meV_per_atom": 41, "magnetic_order": "none"}, "notes_on_the_results": {"notes": ["The free electrons' plasma energy is 2.51 eV (2.7 across c and 2.1 along c). The plasmon is given for light polarised across c, where the crystal conducts best. That polarisation's ε₁ first rises through zero at 0.50 eV, but with an ε₂ of 35 that is too damped to count as a plasmon. The lowest zero that is sharp, or has little loss, is the plasmon at 19.56 eV.", "Up to 8 eV, the mean ε₂ of the transitions between bands has local peaks of 20 at 2.3 eV and 13 at 6.4 eV. For light polarised across c, the ε₂ of the transitions between bands is already over 1 at 0.3 eV, the lowest energy that is looked at, so no onset is given. A clear window, in which it stays under 1 just above the plasmon, is looked for only where the plasmon lies under 5 eV.", "At 633 nm, depending on the polarisation, it reflects 46% across c and 51% along c, a contrast of 5 points.", "The absorption of a small sphere of it in water has no strong, clear peak between 0.5 and 5 eV, but rises to 31 μm² per μm³ by 5 eV. The sphere's plasmon needs ε₁ near −3.5 and a small ε₂.", "From 5.99 eV to 6.40 eV, ε₁ is negative for one polarisation and positive for another, and that is the widest of several such stretches. But to count as hyperbolic it has to be larger in size than ε₂ in both, and no such range is 0.05 eV wide. Within that stretch it comes nearest at 6.05 eV, where ε is 0.67 + 13i across c and −0.69 + 14i along c."]}, "run_times": {"this_property": ["r²SCAN single point with independent-particle optics (8 atoms, 512 k-points, 132 bands, k·p interpolation between the k-points): 96 s on 4 vCPUs (AMD EPYC)."]}}